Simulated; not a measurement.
{"what": "the Ge 2p and Si 2p XPS lines at a defect", "defect": "a vacancy of Ge", "place": "7.6 Å into the Si₀.₇₅Ge₀.₂₅ from interface 1, the (001) interface of Si₀.₇₅Ge₀.₂₅ under Si", "stack": "Si₀.₇₅Ge₀.₂₅ on Si(001)", "series": ["XPS lines: the Ge vacancy in a stack of Si₀.₇₅Ge₀.₂₅ on Si(001), by its depth at interface 1, the (001) interface of Si₀.₇₅Ge₀.₂₅ under Si"], "model": "The clean cell has 240 atoms and is 12.2 × 12.2 Å in the plane. It repeats 17 Å of Si₀.₇₅Ge₀.₂₅ and 16 Å of Si, with no vacuum. The cell is a coherent (001) superlattice of 17 Å of Si₀.₇₅Ge₀.₂₅ and 16 Å of Si, with Si's r²SCAN lattice constant in the plane (a = 5.444 Å). The Si₀.₇₅Ge₀.₂₅ is compressed by 0.9%. The alloy is quasi-random, with nearly its mean composition in each plane, and its band edges are those of a small cell that was chosen to match larger random ones'. It was built from the ideal lattices, and r²SCAN relaxed its atoms and, with the alloy ordered, its period.", "method": "XPS binding energies by ΔSCF in VASP 6.6.1, with plane waves to 420 eV and PAW potentials, in the screened hybrid HSE06, the meta-GGA r²SCAN and the GGA PBEsol, each self-consistent. A binding energy is the total energy with one core electron taken from one atom, less the ground state's, with the atoms held. The valence electrons relax about the hole. The hole is spherical and has no spin, and the other core electrons are frozen, so there are no multiplets, spin–orbit splittings, satellites or widths. The structures were relaxed beforehand in our DFT code's HSE06. The runs have the one k-point (¼, ¼, ¼). The electron leaves the cell, and the hole's periodic images are removed by this study's own solution of Komsa and Pasquarello's model, with the layers' calculated optical permittivities. That leaves a lone hole at its nearest interface, with the thick layer on each side going on for ever, and with any layer of under 8.5 Å between them as it is. No layer has free carriers. The defect has the lowest form that a search found near its site, from starts that were built by rule or proposed by learned potentials. It's named as it was built, and its bonds show what it became. Only a few of the added and near atoms have a hole. Most near ones were picked for a bond to an added atom or for the largest change of their potential in our DFT code, so they aren't typical. Each charge has the spin that a search for lower electronic states found in our DFT code, and keeps it with the hole. Of the charges that stayed at the defect, those given are up to three that HSE06 has lowest as the Fermi level crosses the gap of Si₀.₇₅Ge₀.₂₅, with the one at its top, and the neutral one of a bare O vacancy. None under −4 was tried, and those over +4 only for some impurities and added protons. The defect's own images are removed by that model too, with static permittivities, and its cell is lined up with the clean stack at the far atoms. The PAW files are Ge_d_GW and Si_GW. VASP's warning from BRMIX comes once, as a charged cell's run starts from neutral atoms' densities, and is harmless there. Where mixing didn't settle, a run went on by direct minimisation, and any error from FEXCP is that first try's.", "known_errors": "Against measurements, this study's HSE06 values (r²SCAN's at metals) were off on average by 0.32 eV (28.4%) in 55 shifts of atoms at interfaces or defects (with the right sign in 50 of the 51 of 0.3 eV or more), 0.33 eV (12.1%) in 16 shifts between layers (with the right sign in 16 of the 16 of 0.3 eV or more) and 0.42 eV (42% of a typical shift of 1 eV) in 38 lines counted from another element's or from a metal's Fermi level. Our marks are 25% with nine right signs in ten for each of the first two groups, and 0.5 eV for the third. By those, the first misses. Without GeO₂'s values, whose miss led us to change Ge's PAW file, the first group was 0.29 eV (26.6%) off, and the first misses. 49 more measured values have no calculated one. A measured peak's assignment to a bonding is itself often inferred, and some were measured on another shell, as Ga's and Ge's 3d. Of the shifts in the first two groups, Ge's 5 were 0.70 eV (39%) off, too small; Si's 36 were 0.20 eV (10.8%) off. As a test of the frozen core, HSE06's shifts between gas molecules were set against all-electron ΔSCF in PySCF: Ge 2p was, on average over 4 shifts, 0.04 eV (1%) too large; Si 2p was, on average over 5 shifts, 0.26 eV (12%) too large. In r²SCAN, a cell of twice the area moved six shifts in three clean stacks by up to 0.04 eV (4% of a shift of 1 eV), and a 4 × 4 mesh of k-points by up to 0.01. A shift between two layers includes this model's interface dipole. Its error can only be judged from the band offsets, which have the functional's own error too. In our DFT code's HSE06 its barrier for holes from Si₀.₇₅Ge₀.₂₅ into Si, as a mean over its interfaces, is 0.04 eV (21%) over the median of 4 laboratories' measurements. Over this study's defects the size checks average 0.02, 0.03 and 0.07 eV at charges 0, ±1 and ±2 (about 9, 3 and 6% of the initial-state changes), though far-reaching forms have none. At ±3 and ±4, where few have one, the correction for the defect's images averages 0.4 eV (25%). No higher charge has one, so those are the least sure. ", "notes": ["In HSE06 and r²SCAN the hole on Si76 in charge −1 moves the unpaired electrons among the defect's atoms, which is counted in its screening, though sudden photoemission need not do that.", "An unpaired electron splits the lines of the atoms that it lies on, and the values are of the mean.", "That is so in PBEsol for Si76 in charge 0.", "No value is given where the hole pulls an empty level under the filled ones, and draws electrons into it, which sudden photoemission need not do. That is so in PBEsol for Si76 in charge −1."], "conventions": "A shift is positive where the binding energy is higher, and counts from a layer's mean line in the clean stack: Ge 2p and Si 2p from that of the Si₀.₇₅Ge₀.₂₅. A mean line is that of the layer's regular inner atoms, with their mean initial state and the mean screening of up to three of them. A shift's initial-state part is that of the core's Kohn–Sham level in the ground state, and its final-state part is the rest, which comes from how the hole is screened. Each binding energy is calculated as a difference from the same line in a gas, and put on an absolute scale by the measured Si 2p at 107.3 eV in SiH₄ (as given in Ozaki, arXiv:1607.05544, 2016). A shift uses no measured value. The valence edge of Si₀.₇₅Ge₀.₂₅ is its bulk's, at the layer's middle in the clean stack, in each functional's own bands, and a crystal's includes spin–orbit coupling. Its distance from this cell's last filled level is our DFT code's, with r²SCAN's for PBEsol. A measurement from the Fermi level is higher by that level's height over the edge. An IAO charge is an atom's charge in our DFT code's intrinsic atomic orbitals, in HSE06, without the hole. Atoms keep their numbers in the clean stack. A depth counts from the plane that divides two layers, which an interface's own atoms can lie on either side of. Interface 1 is the (001) interface of Si₀.₇₅Ge₀.₂₅ under Si. Interface 2 is the (001) interface of Si under Si₀.₇₅Ge₀.₂₅. Added atoms follow the last. A change is an atom's binding energy with the defect, less its own in the clean stack. Places in Å count from the defect's centre, with z across the layers. A size check is what a cell of twice the area, relaxed again, would add to a line's initial-state part, going by the potential at that atom in our DFT code's HSE06. The values don't include it.", "mean_lines_of_the_clean_stack": [{"line": "Si 2p", "layer": "Si₀.₇₅Ge₀.₂₅", "inner_atoms": 60, "of_which_a_hole_counts_in_the_mean": 1, "shift_eV": "the zero", "Si 2p binding energy from the valence edge of Si₀.₇₅Ge₀.₂₅, eV": {"HSE06": 99.37, "r²SCAN": 99.5, "PBEsol": 99.82}, "standard_deviation_of_their_initial_state_shifts_in_PBEsol_eV": 0.05, "slope_of_the_layer's_initial_state_shifts_along_z_in_PBEsol_eV_per_nm": 0.0, "part of the line that is screening by the other layers, in the continuum model, eV": 0.0}, {"line": "Ge 2p", "layer": "Si₀.₇₅Ge₀.₂₅", "inner_atoms": 20, "of_which_a_hole_counts_in_the_mean": 1, "shift_eV": "the zero", "Ge 2p binding energy from the valence edge of Si₀.₇₅Ge₀.₂₅, less that of gaseous GeH₄ from the vacuum, eV": {"HSE06": -7.97, "r²SCAN": -7.83, "PBEsol": -7.58}, "standard_deviation_of_their_initial_state_shifts_in_PBEsol_eV": 0.01, "slope_of_the_layer's_initial_state_shifts_along_z_in_PBEsol_eV_per_nm": 0.0, "part of the line that is screening by the other layers, in the continuum model, eV": 0.0}, {"line": "Si 2p", "layer": "Si", "inner_atoms": 80, "of_which_a_hole_counts_in_the_mean": 1, "shift_eV": {"HSE06": 0.0, "r²SCAN": 0.0, "PBEsol": 0.0}, "Si 2p binding energy from the valence edge of Si₀.₇₅Ge₀.₂₅, eV": {"HSE06": 99.37, "r²SCAN": 99.5, "PBEsol": 99.81}, "standard_deviation_of_their_initial_state_shifts_in_PBEsol_eV": 0.0, "slope_of_the_layer's_initial_state_shifts_along_z_in_PBEsol_eV_per_nm": 0.0, "part of the line that is screening by the other layers, in the continuum model, eV": 0.0}], "the_same_atoms_in_the_clean_stack": [{"atom": "Ge72", "place": "6.2 Å into the Si₀.₇₅Ge₀.₂₅ from interface 1", "bonds_angstrom": {"Si82": 2.383, "Si90": 2.387, "Si62": 2.389, "Ge70": 2.436}, "iao_charge": -0.07, "Ge 2p shift, eV": {"HSE06": -0.01, "r²SCAN": -0.01, "PBEsol": -0.01}, "parts_of_PBEsol's_shift_eV": {"initial_state": -0.01, "final_state": 0.0}}, {"atom": "Si76", "place": "6.2 Å into the Si₀.₇₅Ge₀.₂₅ from interface 1", "bonds_angstrom": {"Si85": 2.343, "Si61": 2.348, "Ge70": 2.384, "Ge86": 2.384}, "iao_charge": 0.04, "Si 2p shift, eV": {"HSE06": -0.01, "r²SCAN": 0.0, "PBEsol": 0.0}, "parts_of_PBEsol's_shift_eV": {"initial_state": 0.02, "final_state": -0.02}}, {"atom": "Ge45", "place": "6.2 Å into the Si₀.₇₅Ge₀.₂₅ from interface 2", "bonds_angstrom": {"Si60": 2.387, "Si35": 2.387, "Si36": 2.396, "Si51": 2.403}, "iao_charge": -0.09, "Ge 2p shift, eV": {"HSE06": 0.01, "r²SCAN": 0.01, "PBEsol": 0.0}, "parts_of_PBEsol's_shift_eV": {"initial_state": -0.01, "final_state": 0.01}}], "with_the_defect": [{"charge": "0", "net_spin_moment_mu_B": 0, "Fermi levels at which our DFT code's HSE06 has it lowest of the charges that stayed at the defect, in eV over the valence edge of Si₀.₇₅Ge₀.₂₅ where that layer comes nearest, in a gap of 0.91 eV": [0.0, 0.47], "place": "7.6 Å into the Si₀.₇₅Ge₀.₂₅ from interface 1", "atoms_with_a_hole": [{"atom": "Ge72", "which": "2.1 Å from the defect's centre", "place": "6.2 Å into the Si₀.₇₅Ge₀.₂₅ from interface 1", "bonds_angstrom": {"Si82": 2.406, "Si90": 2.407, "Si62": 2.541}, "bond_angles_degrees": [99, 101, 106], "iao_charge": -0.1, "Ge 2p shift, eV": {"HSE06": -0.21, "r²SCAN": -0.33, "PBEsol": -0.34}, "parts_of_PBEsol's_shift_eV": {"initial_state": -0.01, "final_state": -0.33}, "change_eV": {"HSE06": -0.2, "r²SCAN": -0.33, "PBEsol": -0.33}, "parts_of_PBEsol's_change_eV": {"initial_state": -0.01, "final_state": -0.32}, "size_check_eV": 0.01}, {"atom": "Si76", "which": "2.1 Å from the defect's centre", "place": "6.2 Å into the Si₀.₇₅Ge₀.₂₅ from interface 1", "bonds_angstrom": {"Si85": 2.351, "Ge86": 2.39, "Si61": 2.479}, "bond_angles_degrees": [101, 103, 106], "iao_charge": 0.02, "Si 2p shift, eV": {"HSE06": 0.0, "r²SCAN": -0.12}, "change_eV": {"HSE06": 0.01, "r²SCAN": -0.12}, "size_check_eV": -0.01}, {"atom": "Ge45", "which": "3.8 Å from the defect's centre", "place": "6.2 Å into the Si₀.₇₅Ge₀.₂₅ from interface 2", "bonds_angstrom": {"Si36": 2.389, "Si35": 2.394, "Si60": 2.399, "Si51": 2.399}, "iao_charge": -0.09, "Ge 2p shift, eV": {"HSE06": -0.09, "r²SCAN": -0.11, "PBEsol": -0.11}, "parts_of_PBEsol's_shift_eV": {"initial_state": -0.07, "final_state": -0.04}, "change_eV": {"HSE06": -0.1, "r²SCAN": -0.11, "PBEsol": -0.12}, "parts_of_PBEsol's_change_eV": {"initial_state": -0.06, "final_state": -0.06}, "size_check_eV": -0.01}], "near_atoms_angstrom": {"Si60": [-1.34, -0.49, -1.45], "Ge53": [1.38, 0.49, -1.42], "Si76": [-0.49, 1.44, 1.4], "Ge72": [0.5, -1.45, 1.42], "Ge65": [-3.34, -1.17, -0.03], "Si61": [-1.12, 3.4, 0.02], "Si63": [3.41, 1.15, -0.03], "Si62": [1.21, -3.45, 0.02], "Si85": [-2.37, 1.15, 2.78], "Ge45": [-2.34, 1.22, -2.8], "Si50": [-1.13, -2.43, -2.79], "Ge86": [1.2, 2.4, 2.79], "Si90": [-1.19, -2.44, 2.82], "Si46": [1.21, 2.45, -2.82], "Ge42": [2.44, -1.24, -2.81], "Si82": [2.45, -1.24, 2.81], "Si75": [-4.19, 0.59, 1.4]}, "PBEsol's initial-state changes of the near atoms' lines, with no hole, eV": {"Si60 2p": 0.39, "Ge53 2p": 0.06, "Si76 2p": 0.38, "Ge72 2p": -0.01, "Ge65 2p": 0.09, "Si61 2p": 0.27, "Si63 2p": 0.26, "Si62 2p": 0.22, "Si85 2p": -0.04, "Ge45 2p": -0.06, "Si50 2p": -0.04, "Ge86 2p": -0.05, "Si90 2p": -0.11, "Si46 2p": -0.09, "Ge42 2p": -0.08, "Si82 2p": -0.09, "Si75 2p": -0.02}}, {"charge": "−1", "net_spin_moment_mu_B": 1, "hirshfeld_spins_in_dft's_HSE06": {"Ge72": 0.11, "Si76": 0.33}, "Fermi levels at which our DFT code's HSE06 has it lowest of the charges that stayed at the defect, in eV over the valence edge of Si₀.₇₅Ge₀.₂₅ where that layer comes nearest, in a gap of 0.91 eV": [0.47, 0.57], "place": "7.6 Å into the Si₀.₇₅Ge₀.₂₅ from interface 1", "atoms_with_a_hole": [{"atom": "Ge72", "which": "2.1 Å from the defect's centre", "place": "6.3 Å into the Si₀.₇₅Ge₀.₂₅ from interface 1", "bonds_angstrom": {"Si90": 2.414, "Si82": 2.414, "Si62": 2.467}, "bond_angles_degrees": [99, 100, 101], "iao_charge": -0.26, "Ge 2p shift, eV": {"HSE06": -1.02, "r²SCAN": -1.02, "PBEsol": -0.89}, "parts_of_PBEsol's_shift_eV": {"initial_state": -0.71, "final_state": -0.18}, "change_eV": {"HSE06": -1.01, "r²SCAN": -1.01, "PBEsol": -0.88}, "parts_of_PBEsol's_change_eV": {"initial_state": -0.7, "final_state": -0.18}, "size_check_eV": 0.02}, {"atom": "Si76", "which": "2.2 Å from the defect's centre", "place": "6.3 Å into the Si₀.₇₅Ge₀.₂₅ from interface 1", "bonds_angstrom": {"Si85": 2.343, "Si61": 2.383, "Ge86": 2.394}, "bond_angles_degrees": [104, 105, 107], "iao_charge": -0.07, "Si 2p shift, eV": {"HSE06": -0.85, "r²SCAN": -0.86}, "change_eV": {"HSE06": -0.85, "r²SCAN": -0.85}, "size_check_eV": -0.03}, {"atom": "Ge45", "which": "3.8 Å from the defect's centre", "place": "6.2 Å into the Si₀.₇₅Ge₀.₂₅ from interface 2", "bonds_angstrom": {"Si36": 2.39, "Si35": 2.402, "Si51": 2.405, "Si60": 2.417}, "iao_charge": -0.1, "Ge 2p shift, eV": {"HSE06": -0.32, "r²SCAN": -0.32, "PBEsol": -0.29}, "parts_of_PBEsol's_shift_eV": {"initial_state": -0.25, "final_state": -0.04}, "change_eV": {"HSE06": -0.33, "r²SCAN": -0.33, "PBEsol": -0.3}, "parts_of_PBEsol's_change_eV": {"initial_state": -0.24, "final_state": -0.06}, "size_check_eV": 0.0}], "near_atoms_angstrom": {"Si60": [-1.28, -0.46, -1.36], "Ge53": [1.35, 0.48, -1.39], "Ge72": [0.52, -1.54, 1.27], "Si76": [-0.59, 1.64, 1.3], "Ge65": [-3.32, -1.14, -0.01], "Si63": [3.4, 1.11, -0.02], "Si61": [-1.18, 3.56, 0.02], "Si62": [1.25, -3.56, 0.06], "Ge45": [-2.32, 1.22, -2.76], "Si50": [-1.1, -2.4, -2.74], "Ge86": [1.16, 2.39, 2.75], "Si85": [-2.37, 1.19, 2.76], "Si90": [-1.12, -2.46, 2.78], "Si82": [2.41, -1.31, 2.76], "Si46": [1.2, 2.44, -2.8], "Ge42": [2.44, -1.25, -2.78], "Si80": [-2.91, -3.05, 1.39]}, "PBEsol's initial-state changes of the near atoms' lines, with no hole, eV": {"Si60 2p": 0.29, "Ge53 2p": -0.14, "Ge72 2p": -0.7, "Si76 2p": -0.29, "Ge65 2p": -0.11, "Si63 2p": 0.08, "Si61 2p": -0.15, "Si62 2p": -0.23, "Ge45 2p": -0.24, "Si50 2p": -0.2, "Ge86 2p": -0.27, "Si85 2p": -0.28, "Si90 2p": -0.4, "Si82 2p": -0.35, "Si46 2p": -0.29, "Ge42 2p": -0.28, "Si80 2p": -0.24}}, {"charge": "−2", "net_spin_moment_mu_B": 0, "Fermi levels at which our DFT code's HSE06 has it lowest of the charges that stayed at the defect, in eV over the valence edge of Si₀.₇₅Ge₀.₂₅ where that layer comes nearest, in a gap of 0.91 eV": [0.58, 0.91], "place": "7.6 Å into the Si₀.₇₅Ge₀.₂₅ from interface 1", "new_bonds_angstrom": {"Ge53–Si60": 2.65, "Si60–Ge72": 2.72, "Si60–Si76": 2.61}, "broken_bonds_angstrom": {"Si50–Si60": 2.65}, "atoms_with_a_hole": [{"atom": "Ge72", "which": "2.1 Å from the defect's centre", "place": "6.5 Å into the Si₀.₇₅Ge₀.₂₅ from interface 1", "bonds_angstrom": {"Si62": 2.407, "Si90": 2.408, "Si82": 2.455, "Si60": 2.722}, "iao_charge": -0.2, "Ge 2p shift, eV": {"HSE06": -0.99, "r²SCAN": -0.97, "PBEsol": -0.85}, "parts_of_PBEsol's_shift_eV": {"initial_state": -0.76, "final_state": -0.09}, "change_eV": {"HSE06": -0.98, "r²SCAN": -0.96, "PBEsol": -0.85}, "parts_of_PBEsol's_change_eV": {"initial_state": -0.75, "final_state": -0.1}, "size_check_eV": 0.02}, {"atom": "Si76", "which": "2.1 Å from the defect's centre", "place": "6.5 Å into the Si₀.₇₅Ge₀.₂₅ from interface 1", "bonds_angstrom": {"Si61": 2.357, "Si85": 2.359, "Ge86": 2.478, "Si60": 2.607}, "iao_charge": -0.04, "Si 2p shift, eV": {"HSE06": -0.77, "r²SCAN": -0.75, "PBEsol": -0.64}, "parts_of_PBEsol's_shift_eV": {"initial_state": -0.44, "final_state": -0.2}, "change_eV": {"HSE06": -0.76, "r²SCAN": -0.75, "PBEsol": -0.64}, "parts_of_PBEsol's_change_eV": {"initial_state": -0.46, "final_state": -0.18}, "size_check_eV": -0.02}, {"atom": "Ge45", "which": "3.5 Å from the defect's centre", "place": "6.4 Å into the Si₀.₇₅Ge₀.₂₅ from interface 2", "bonds_angstrom": {"Si36": 2.41, "Si51": 2.41, "Si35": 2.452, "Si60": 2.623}, "iao_charge": -0.17, "Ge 2p shift, eV": {"HSE06": -0.86, "r²SCAN": -0.84, "PBEsol": -0.74}, "parts_of_PBEsol's_shift_eV": {"initial_state": -0.67, "final_state": -0.07}, "change_eV": {"HSE06": -0.86, "r²SCAN": -0.85, "PBEsol": -0.75}, "parts_of_PBEsol's_change_eV": {"initial_state": -0.66, "final_state": -0.09}, "size_check_eV": 0.01}], "near_atoms_angstrom": {"Si60": [-0.92, -0.28, -0.72], "Si76": [-0.79, 1.59, 1.08], "Ge53": [1.51, 0.52, -1.39], "Ge72": [0.43, -1.73, 1.15], "Ge65": [-3.32, -1.11, 0.01], "Si50": [-1.04, -2.23, -2.52], "Ge45": [-2.17, 1.14, -2.54], "Ge86": [1.06, 2.3, 2.58], "Si63": [3.5, 1.14, -0.07], "Si82": [2.32, -1.3, 2.65], "Si61": [-1.22, 3.63, -0.01], "Si85": [-2.43, 1.19, 2.72], "Si62": [1.28, -3.68, 0.01], "Si90": [-1.18, -2.5, 2.76], "Si46": [1.27, 2.45, -2.8], "Ge42": [2.51, -1.22, -2.78], "Ge73": [3.04, 3.0, 1.33]}, "PBEsol's initial-state changes of the near atoms' lines, with no hole, eV": {"Si60 2p": 0.37, "Si76 2p": -0.46, "Ge53 2p": -0.65, "Ge72 2p": -0.75, "Ge65 2p": -0.62, "Si50 2p": -0.44, "Ge45 2p": -0.66, "Ge86 2p": -0.33, "Si63 2p": -0.27, "Si82 2p": -0.32, "Si61 2p": -0.48, "Si85 2p": -0.48, "Si62 2p": -0.52, "Si90 2p": -0.57, "Si46 2p": -0.57, "Ge42 2p": -0.53, "Ge73 2p": -0.38}}], "agreement_of_the_functionals_on_the_changes": {"margin": 0.1, "all methods": {"on_each_atom's_sign": {"agree": 7, "disagree": 0, "too_close_to_tell": 2}, "on_each_pair's_order": {"agree": 28, "disagree": 0, "too_close_to_tell": 8}}, "r²SCAN against HSE06": {"on_each_atom's_sign": {"agree": 7, "disagree": 0, "too_close_to_tell": 2}, "on_each_pair's_order": {"agree": 29, "disagree": 0, "too_close_to_tell": 7}, "mean_difference": -0.0256, "mean_absolute_difference_as_percent_of_the_mean_size": 6.1, "mean_absolute_difference_in_changes_between_atoms_as_percent_of_their_mean_size": 12.4}, "PBEsol against HSE06": {"on_each_atom's_sign": {"agree": 6, "disagree": 0, "too_close_to_tell": 1}, "on_each_pair's_order": {"agree": 16, "disagree": 0, "too_close_to_tell": 5}, "mean_difference": 0.0529, "mean_absolute_difference_as_percent_of_the_mean_size": 15.8, "mean_absolute_difference_in_changes_between_atoms_as_percent_of_their_mean_size": 24.3}}, "median minutes for one hole on 32 CPUs, with each functional starting from the last one's orbitals": {"PBEsol": 4.2, "r²SCAN": 7.7, "HSE06": 29.1}, "run_times": ["single points of the ground state in VASP, in PBEsol, then r²SCAN, then HSE06, 4 runs (239 to 240 atoms): 3,167 to 5,651 s each on 32 vCPUs (AMD EPYC).", "single points with a core hole in VASP, in PBEsol, then r²SCAN, then HSE06, 15 runs (239 to 240 atoms): 1,645 to 6,184 s each on 32 vCPUs (AMD EPYC, Intel Xeon).", "single points with a core hole in VASP, in PBEsol, then r²SCAN, 3 runs (239 atoms): 553 to 1,857 s each on 32 vCPUs (AMD EPYC).", "single points with a core hole and no empty bands in VASP, from PBEsol's ground state, in PBEsol (239 atoms): 371 s on 32 vCPUs (AMD EPYC)."]}